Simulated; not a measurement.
{"formula": "LaPt3B", "space_group": "Imma", "property": "relaxed structure and formation energy", "method": {"name": "r²SCAN", "program": "our DFT code", "known_error": "On alloys and other crystals with few anions or none in our tests, it missed measured formation enthalpies by 0.05 eV per atom and volumes by 1.5% on average. Its competing phases and elements may have used any of our builds. Put on one zero, their energies agreed within 0.13 meV per atom in nine of ten, but about one magnetic run in fifty ended in another state."}, "notes": ["A learned potential took the relaxation's first steps, and DFT finished it. No distortion of lower symmetry was looked for, except any that an order of spins or orbitals brings, so the crystal may be unstable against one.", "The values with spin–orbit coupling rest on a further run, with no atom moved. All the others leave it out. In our tests on six compounds, our DFT code and VASP differed by 0.01 eV per atom on average in the coupling's effect on the formation energy.", "The hull is built from a list of measured and predicted phases of these elements, in the same method. Most of those were relaxed by a learned potential and then loosely by DFT, which in a few left the potential's cell as it was.", "In our tests the cohesive energies of 22 transition metals missed by 0.4 eV per atom on average, and a compound carries its elements' errors in proportion.", "The states at the Fermi level are averaged over about 0.1 eV.", "A label such as Pt1 counts that element's sites, in the structure's order.", "The formation energy is relative to double hcp La, fcc Pt and α-rhombohedral B."], "values": {"formation_energy_eV_per_atom": -0.917, "energy_above_hull_meV_per_atom": 62, "cohesive_energy_eV_per_atom": 6.35, "band_gap_eV": 0.0, "states_at_fermi_level_per_eV_per_atom": 0.57, "unenhanced_sommerfeld_coefficient_mJ_per_K2_per_mol_of_atoms": 1.34, "density_g_per_cm3": 13.55, "volume_Å3_per_atom": 18.01, "magnetic_order": "none", "formation_energy_with_spin_orbit_eV_per_atom": -0.892, "band_gap_with_spin_orbit_eV": 0.0, "states_at_fermi_level_with_spin_orbit_per_eV_per_atom": 0.55, "dimensions_of_bonding": 3, "is_polar": false, "nearest_neighbours_Å": {"Pt–B": 2.2, "La–Pt": 3.1}, "neighbours": {"La": "12 Pt (4 at 3.10, 4 at 3.31 and 4 at 3.51 Å), 2 B at 3.29 Å and 2 La at 3.84 Å [1 more B at 3.93 Å]", "Pt1": "2 B at 2.23 Å (180° apart), 4 Pt at 2.70 Å and 4 La at 3.31 Å", "Pt2": "2 B at 2.20 Å (100° apart), 5 Pt (2 at 2.69, 2 at 2.70 and 1 at 2.83 Å) and 4 La (2 at 3.10 and 2 at 3.51 Å)", "B": "6 Pt (4 at 2.20 and 2 at 2.23 Å) and 2 La at 3.29 Å [BPt₆La₂ square antiprism]"}, "lowest_mixture_of_other_formulas": [{"formula": "LaPt4B", "space_group": "P6/mmm", "share_of_atoms": 0.6, "formation_energy_eV_per_atom": -0.886, "structure_is_from": "the Materials Project"}, {"formula": "LaPt2B", "space_group": "P6_222", "share_of_atoms": 0.4, "formation_energy_eV_per_atom": -1.006, "structure_is_from": "the Materials Project"}], "energy_above_that_mixture_meV_per_atom": 16}, "structure": {"cell": {"a": 5.384, "b": 7.273, "c": 9.201}, "sites": [["La", "4e", 0, 0.25, 0.4336], ["Pt", "4a", 0, 0, 0], ["Pt", "8g", 0.25, 0.5552, 0.25], ["B", "4e", 0, 0.25, 0.8603]], "relaxed_in": "r²SCAN", "before_relaxation": {"source": "a guess, made by putting other elements into another crystal's structure, and relaxing or resizing it with learned potentials", "space_group": "Imma", "cell": {"a": 5.409, "b": 7.237, "c": 9.179}, "sites": [["La", "4e", 0, 0.25, 0.4396], ["Pt", "4a", 0, 0, 0], ["Pt", "8g", 0.25, 0.5539, 0.25], ["B", "4e", 0, 0.25, 0.8571]]}}, "notes_on_the_results": {"notes": ["The crystal lies 62 meV per atom above another structure of this formula, one built by analogy with a form of PrPt₃B, in space group P4mm. That structure has a formation energy of −0.980 eV per atom and 16.8 Å³ per atom, and is listed with 5 atoms in its primitive cell. On its own mesh of k-points, that structure's gap is zero in r²SCAN.", "The relaxed crystal is itself among the listed phases, one built by analogy with a form of LaNi₃B.", "No lower state came from starting with parallel or opposed spins."]}, "run_times": {"relaxation_and_ground_state": ["The learned potential PET-MAD, first guess at the structure, which DFT may not use (10 atoms): 10 s on 4 vCPUs (AMD EPYC).", "Our DFT code, r²SCAN single point, 7 runs (10 atoms): from 6 s to 28 s (both of those: 192 k-points, light settings) on 4 vCPUs, summing to 1.9 min.", "Our DFT code, r²SCAN single point, 5 runs (spin-polarised, light settings): from 7 s to 54 s (both of those: 20 atoms, 96 k-points) on 16 vCPUs, summing to 1.8 min.", "Our DFT code, r²SCAN relaxation (10 atoms, 240 k-points, 5 steps): 5 s on 16 vCPUs (AMD EPYC).", "Our DFT code, r²SCAN single point with band energies (10 atoms, 288 k-points, bands at 195 k-points): 12 s on 16 vCPUs (Intel Xeon).", "Our DFT code, r²SCAN single point with density of states (10 atoms, 128 k-points, 1,024-point k-mesh for the density of states): 13 s on 16 vCPUs (Intel Xeon).", "Our DFT code, r²SCAN+SOC single point with density of states (10 atoms, 128 k-points, 1,024-point k-mesh for the density of states): 38 s on 16 vCPUs (Intel Xeon).", "Together these used 56 vCPU-minutes."]}}